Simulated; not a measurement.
{"formula": "CeNi4B", "space_group": "P6/mmm", "property": "altermagnetism and spin splitting", "method": {"name": "r²SCAN", "program": "dft", "known_error": "Its classing of a given order agreed with a second analysis for all 137 antiferromagnets in our tests, so it is as sure as the calculated order and structure."}, "notes": ["The remaining notes are on the crystal's structure and ground state.", "A real form can lie above another if it is made at high pressure or temperature. DFT can also misrank two forms, as r²SCAN puts rutile above anatase, and hcp Co above bcc.", "r²SCAN leaves the 4f electron of trivalent Ce at the Fermi level, which can make an insulator a metal. A partly filled 4f shell has several states in r²SCAN, and a calculation can end in one that is up to 0.1 eV per atom above the lowest."], "caution": "The crystal's structure or ground state is in some doubt; see the notes after the results.", "values": {"is_altermagnet": false, "largest_spin_moment_within_a_sphere_μB": 0.36}, "structure": {"cell": {"a": 4.957, "c": 6.965}, "sites": [["Ce", "1a", 0, 0, 0], ["Ce", "1b", 0, 0, 0.5], ["Ni", "2c", "1/3", "2/3", 0], ["Ni", "6i", 0.5, 0, 0.2913], ["B", "2d", "1/3", "2/3", 0.5]], "relaxed_in": "r²SCAN", "starting_structure": "a calculated one from the Materials Project"}, "ground_state": {"method": "r²SCAN", "program": "dft", "energy_above_hull_meV_per_atom": 8, "magnetic_order": "antiferromagnetic", "kind_of_order_is_decided_in_this_method": false}, "notes_on_the_results": {"notes": ["In the calculated order, spins are parallel out to 4.96 Å, and opposed in all of the Ce1–Ce1 pairs at 6.97 Å and in all at 8.55 Å. An element's sites are numbered as they come in the structure. The real crystal's pattern can be another.", "It isn't an altermagnet, since a translation takes one spin's atoms to the other's, which makes the two spins' bands the same at every k-point. None of the orders that were searched is one.", "The remaining notes are on the crystal's structure and ground state.", "The crystal lies 8 meV per atom above another structure of this formula, one built by analogy with a form of NdNi₄B, in space group Imma.", "The magnetic order is undecided, since the lowest states are too close to rank with confidence. DFT often gives a metal weak moments that the real one lacks, so this one's may not be real."]}}